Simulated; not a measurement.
{"formula": "DyP5", "space_group": "P2_1/m", "property": "lattice thermal conductivity", "of": {"temperature_K": 600}, "method": {"name": "the phonons' Boltzmann equation with three-phonon, four-phonon and isotope scattering, and wave-like tunnelling between branches, on forces from r²SCAN", "program": "Our DFT code, phono3py 4.13 and FourPhonon 1.3, with our own scripts for the force constants", "known_error": "In our test of r²SCAN near 300 K on 44 crystals that are bonded in three dimensions, it lay typically 13% above single crystals' measured values and 50% above polycrystals', and one in ten was off by a factor of 2."}, "notes": ["The conductivity is a mean over directions, for the perfect lattice as it is at 0 K, whether or not that survives to this temperature.", "The force constants were fitted to the forces in 118 randomly displaced supercells, with Born charges found by perturbation theory in our DFT code with r²SCAN.", "The strongest bonds set the cubic forces' share, which says little of a loosely held atom.", "The carriers' medians are weighted by the heat that each mode carries, and that of the free path needn't be the product of the other two. These medians follow whichever modes still carry the heat, so more scattering can raise them.", "Branches are counted from the lowest at each wavevector.", "The phonons' mesh has 847 wavevectors, and a listed mode's share of the heat is that of all its equivalent wavevectors together. The modes nearest Γ also stand for the longer waves that the mesh misses, so their shares, and those of the lowest frequencies, depend on the mesh.", "Tunnelling between branches is in the conductivity, and is left out of the shares of the heat and of the medians.", "The 4f levels of Dy, which scatter phonons and hold heat in a real crystal, are left out.", "An element's sites are numbered in the order in which the structure lists them.", "Wavevectors q are in the reciprocal axes of the conventional cell.", "Our tests of these vibrations against measurement had no crystal with a partly filled 4f shell in the core.", "The remaining notes are on the crystal's structure and ground state.", "Dy is calculated as trivalent, with its 4f electrons held in the core, so their moment and levels are left out. Its PAW file is pslibrary's, regenerated with an added f projector that was set by agreement with VASP."], "caution": "The crystal's structure or ground state is in some doubt; see the notes after the results.", "structure": {"cell": {"a": 4.958, "b": 9.404, "c": 5.356, "beta": 102.34}, "sites": [["Dy", "2e", 0.0034, 0.25, 0.3476], ["P", "2e", 0.2795, 0.25, 0.8942], ["P", "4f", 0.2875, 0.529, 0.4035], ["P", "4f", 0.3845, 0.5921, 0.045]], "relaxed_in": "r²SCAN", "starting_structure": "a calculated one from the Materials Project"}, "values": {"conductivity_W_per_m_K": 3.7, "conductivity_by_axis_W_per_m_K": {"a": 3.0, "b": 4.4, "c": 3.8}, "principal_conductivities_W_per_m_K": [2.7, 3.9, 4.4], "isotopically_pure_conductivity_W_per_m_K": 3.7, "conductivity_in_100_nm_grains_W_per_m_K": 2.4, "conductivity_by_axis_within_one_100_nm_grain_W_per_m_K": {"a": 2.0, "b": 3.0, "c": 2.4}, "frequency_below_which_heat_is_carried_in_100_nm_grains_cm-1": {"50%": 66, "90%": 166}, "percent_of_heat_by_the_lowest_three_branches_in_100_nm_grains": 62, "lattice_thermal_diffusivity_mm2_per_s": 1.9, "isochoric_heat_capacity_MJ_per_m3_K": 1.95, "heat_carriers": {"median_free_path_nm": 37, "median_speed_km_per_s": 2.9, "median_lifetime_ps": 11, "percent_of_heat_capacity_that_carries_half_the_heat": 0.69}, "frequency_below_which_heat_is_carried_cm-1": {"50%": 52, "90%": 137}, "percent_of_heat_by_frequency_cm-1": {"0 to 40": 35, "40 to 60": 24, "60 to 80": 15, "80 to 100": 9, "100 to 120": 3, "120 to 140": 4, "140 to 160": 2, "160 to 180": 2, "180 to 200": 1, "over 200": 4}, "percent_of_heat_by_branch": {"1": 25, "2": 24, "3": 24, "4": 5, "5": 4, "6": 2, "7 to 36": 15}, "modes_that_carry_the_most_heat": [{"branch": 3, "at": "q = (0, 1/7, 0)", "equivalent_wavevectors": 2, "frequency_cm-1": 32, "speed_km_per_s": 6.0, "lifetime_ps": 64, "percent_of_heat": 4.1}, {"branch": 3, "at": "q = (0, 0, 1/11)", "equivalent_wavevectors": 2, "frequency_cm-1": 34, "speed_km_per_s": 5.7, "lifetime_ps": 34, "percent_of_heat": 2.3}, {"branch": 2, "at": "q = (0, 1/7, 1/11)", "equivalent_wavevectors": 4, "frequency_cm-1": 29, "speed_km_per_s": 3.7, "lifetime_ps": 49, "percent_of_heat": 2.3}, {"branch": 3, "at": "q = (0, 1/7, 1/11)", "equivalent_wavevectors": 4, "frequency_cm-1": 43, "speed_km_per_s": 5.4, "lifetime_ps": 21, "percent_of_heat": 2.1}, {"branch": 3, "at": "q = (1/11, 0, 0)", "equivalent_wavevectors": 2, "frequency_cm-1": 30, "speed_km_per_s": 4.9, "lifetime_ps": 37, "percent_of_heat": 2.0}, {"branch": 1, "at": "q = (1/11, 0, −1/11)", "equivalent_wavevectors": 2, "frequency_cm-1": 25, "speed_km_per_s": 3.2, "lifetime_ps": 83, "percent_of_heat": 1.8}, {"branch": 2, "at": "q = (1/11, 1/7, 0)", "equivalent_wavevectors": 4, "frequency_cm-1": 27, "speed_km_per_s": 3.3, "lifetime_ps": 40, "percent_of_heat": 1.6}, {"branch": 3, "at": "q = (1/11, 1/7, 0)", "equivalent_wavevectors": 4, "frequency_cm-1": 43, "speed_km_per_s": 5.3, "lifetime_ps": 15, "percent_of_heat": 1.6}], "heat_capacity_weighted_anharmonic_linewidth_percent_of_frequency": 2.1, "cubic_forces_at_classical_thermal_displacements_percent_of_harmonic": 23, "four_phonon_percent_of_heat_carrying_phonons_scattering": 6, "tunnelling_percent_of_conductivity": 4}, "ground_state": {"method": "r²SCAN", "program": "our DFT code", "energy_above_hull_meV_per_atom": 0, "magnetic_order_without_4f_moments": "none"}, "notes_on_the_results": {"notes": ["The direction of the lowest principal value lies 18° from the normal to b and c.", "The conductivity would be 7% higher without four-phonon scattering, and unchanged in the relaxation-time approximation.", "Our own correction for the longest sound waves, which phono3py's mesh samples poorly, gives 13% of the conductivity.", "The grains' walls are taken to scatter every phonon. The conductivity in grains includes 0.14 W/(m K) of tunnelling, which was calculated again with the walls' scattering added to the modes' widths. The values by axis within one grain include tunnelling.", "Tunnelling isn't calculated again for the mean values without four-phonon scattering and with one isotope of each element, but is held at 0.14 W/(m K).", "By the fitted force constants, the lowest optical mode at Γ is 79 cm⁻¹, moving the atoms mostly along a, with 97% of its kinetic energy on Dy; and the lowest mode of the waves that double the cell, at q = (0, 1/2, 0), is 51 cm⁻¹, with 57% of its kinetic energy on Dy and 43% on P (17% on P2 and 16% on P3). A mode can be low because its atoms are heavy, so these shares needn't show which atom is held most loosely.", "A separate calculation of its harmonic spectrum, by frozen waves, found no imaginary mode at its own wavevectors.", "The remaining notes are on the crystal's structure and ground state.", "In r²SCAN, a gap as narrow as this crystal's is often half the real one, or less."]}, "run_times": {"this_property": ["Drawing of randomly displaced supercells: 2 s on 4 vCPUs (Intel Xeon).", "Our DFT code, r²SCAN single point, 122 runs: from 8 s (36 atoms, 24 k-points) to 55 s (36 atoms, 72 k-points) on 16 vCPUs, summing to 42 min.", "Our DFT code, r²SCAN DFPT permittivity and Born charges with their ground state (12 atoms, 108 k-points, 192-point k-mesh for the field's response in a reduced basis, 1,320-point k-mesh for the sum of the electric susceptibility): 2.2 min on 16 vCPUs (AMD EPYC).", "phono3py and FourPhonon, phonon Boltzmann transport with three-phonon scattering and randomly sampled four-phonon processes, after a fit of force constants to given forces (12 atoms, 847 three-phonon q-points): 4.9 min on 16 vCPUs (AMD EPYC).", "Together these used 13 vCPU-hours."]}}